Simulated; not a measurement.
{"property": "capture of carriers at a defect's level", "host": "monoclinic HfO₂", "formula": "HfO2", "space_group": "P2_1/c", "defect": "Sn on a site of Hf next to an interstitial Cu", "symbol": "Sn_Hf–Cu_i", "level": "(+3/+2)", "series": ["Capture at the levels of Sn_Hf–Cu_i in monoclinic HfO₂", "Capture at the (+3/+2) level of Sn_Hf in monoclinic HfO₂, alone and with a neighbouring defect", "Capture at the (+3/+2) level of Cu_i in monoclinic HfO₂, alone and with a neighbouring defect"], "method": "Every value is calculated by DFT, and not measured, in our plane-wave PAW DFT code. Each is under its method's name: the screened hybrid HSE06; DD-r²SCAN, which is r²SCAN with a share of 1/ε∞ = 0.22 of unscreened exact exchange; the middle-range hybrid HISS; or plain r²SCAN, whose gap is too narrow. The cell has 144 sites, on r²SCAN's lattice, with one mean-value k-point and smooth cutoffs centred on 510 eV (HSE06 and HISS) and 540 eV (DD-r²SCAN and r²SCAN). Each charge's start came from a search of many sites, shapes and spins in r²SCAN and HSE06, on an earlier build. HSE06 relaxed those starts. To find two states that a downhill path joins, one charge's structure is then given the other charge and relaxed. Each method relaxed both states at those spins, and followed each along the line through the minima, with closed shells kept unpolarised. Lower electronic states were searched for at both minima's structures, and not at the other points. The points take a looser SCF tolerance than the default, which moved a test's energy by under 0.2 meV. Where the carrier leaves its orbital on the defect, the difference of the two curves is extended as a straight line. Levels have Kumagai and Oba's correction (Phys. Rev. B 89, 195205), and count from that method's own band edges. The ions beyond the cell are added, as a second vibration that a point charge displaces, to the relaxation energies, Huang–Rhys factors, light, barriers and cross-sections. Cross-sections follow Alkauskas, Yan and Van de Walle (Phys. Rev. B 90, 075202), on each method's anharmonic curves. All take HSE06's electron–phonon coupling with the bands within 26 meV of the edge, uncorrected for the cell's charge, and a point charge's Sommerfeld factor at HSE06's harmonic mean mass. That analysis is by our own code. There is no spin–orbit coupling, dispersion term, vibrational entropy or narrowing of the gap by vibrations.", "lab_check": {"result": "This kind missed most of the marks that were set before it was compared with measurements. Only its levels passed. The figures are HSE06's, mostly for Si, Ge and GaN, and no gate oxide or silicon nitride was checked.", "levels": "Passed in HSE06 and DD-r²SCAN, and missed in the other two. 55 of 57 were found, and missed by 0.13 eV on average (10% of the gap), and by up to 0.67. DD-r²SCAN's missed by 0.13, HISS's by 0.18 and r²SCAN's by 0.28. Differences within a host missed by 0.14 eV, which is 90% of their mean size, though those over 0.2 eV had the right sign in 93% of pairs. The only three in oxides (Ga₂O₃ and ZnO) were all about 0.4 eV too shallow (34 to 71% of their depth). HSE06's gaps of GaN and AlN are 8% too narrow, and the other hybrids' 5 to 16% too wide. Oxides' gaps may be further off.", "relaxation_energies": "Missed. 20 were too large by 0.17 eV on average (53% of the measured mean), as an offset and not a factor, and the other hybrids' were larger still. In GaN about 0.07 eV of that comes from how the measured ones are defined. Changes within a host were good to 28%, and those over 0.1 eV had the right sign in 96% of pairs. Ten phonon energies were 37% too low, largely as they leave out the ions beyond the cell.", "light": "Missed. All 16 energies were too low, by 0.45 eV on average (17%; DD-r²SCAN's missed by 12% and HISS's by 11%) and by up to 1.3 in ZnO, though changes over 0.2 eV within a host all had the right sign. Ten widths in GaN were within 11% on average, but their order was unreliable.", "cross_sections": "Missed badly. 30 of 44 got a value. The 16 that release under three times their relaxation energy were off by a median factor of 10, and by up to 10⁵. The other 14 were off by a median factor of about 6,000, and by up to 10¹⁰ or more, nearly all too low, as were all 7 at attractive centres.", "barriers": "Missed. The cross-sections' own had a value for only 11, which missed by 0.02 eV on average, or as much as their size. Of the 16 classical barriers on the curves, 8 were under 0.1 eV, and the rest were 0.12 to 2.3 eV. So a high barrier or a small cross-section here doesn't show that the real capture is slow."}, "known_error": "A random sample, of 69 levels of 25 defects, was repeated in HSE06 in a cell about twice as large, at one k-point. In gaps over 2 eV the levels moved by 0.3% of the gap on average, the relaxation energies by 1.5% of their mean and the barriers by 5% of theirs. In narrower gaps those were 1.3%, 7% and 27%, the last mostly in a few cases. Cross-sections typically moved under twofold, but at worst by over 10⁵ (in Ge). By the later, fuller set of those repeats, about one in nine distances between the minima, and one in seven Huang–Rhys factors, moved by 10% or more. Searching 26 crossings in all coordinates changed their barriers by about 20% of their mean, and lowered 5 by over 0.1 eV. In a small cell, VASP's HSE06 repeated 172 sums of the two relaxation energies to 0.3% of their mean in the wider gaps, and to 0.5% in the narrower. In one more it ended in another electronic state, and was 55% higher. A barrier that rests on an extended curve is rough. Searching 61 defects again, with three times the random moves, found a lower state at 7 of their 183 stable charges (4%).", "definitions": "Q is the mass-weighted distance along the straight line from the higher charge's minimum (x = 0) to the lower's (x = 1). A charge's relaxation energy is its energy at the other's structure above its own minimum. Its phonon energy is from the cell's curvature along Q about that minimum, and its Huang–Rhys factor counts the phonons in its relaxation. A barrier on the curves is the least classical energy at which the two states meet, with the carrier at its band's edge. Tunnelling or a crossing off the line can make a real activation energy far lower, and a repulsive centre's field adds to it. Marcus's is (released − λ)²/4λ, for the mean relaxation energy λ, where the two are within twofold. A capture is inverted if it releases more than the final charge's relaxation energy. Light's energies are vertical ones, between the level and that band's edge. They're given where they lie in the gap and both charges keep the carrier on the defect, and don't show that it glows. A width is at half height, for a Gaussian. It takes one vibration along the line for all those in the cell, and so is narrower than they would give wherever soft and stiff ones both take part. A cross-section is for direct capture by many phonons alone, into one final structure, and is the coefficient over √(3kT/m), with the density-of-states mass. It leaves out capture through excited or hydrogen-like states, other vibrations, Auger capture and light, so a real one can be far larger. The carrier is taken to be in its band, though many oxides trap holes by themselves. A host's atom between the sites, with an empty site beside it, has sometimes just swung aside by about 1 Å, with its bonds whole. A small v is a vacancy.", "notes_with_values_in_HSE06_unless_they_name_another_method": ["In this host HSE06 traps a hole with no defect, about 0.11 eV from its band's edge. So a defect binds one only by as much as its level is deeper than that.", "Some of these results are doubtful; see the notes after them."], "band_gap_eV": {"HSE06": 5.72, "DD-r²SCAN": 6.58, "HISS": 6.58, "r²SCAN": 4.59}, "level_above_valence_band_eV": {"HSE06": 0.66, "DD-r²SCAN": 0.96, "HISS": 0.94, "r²SCAN": 0.35}, "distance_between_the_minima_u½Å": {"HSE06": 1.94, "DD-r²SCAN": 1.94, "HISS": 1.95, "r²SCAN": 1.84}, "longest_move_of_an_atom_Å": {"HSE06": 0.11, "DD-r²SCAN": 0.11, "HISS": 0.12, "r²SCAN": 0.1}, "part_of_each_relaxation_energy_from_ions_beyond_the_cell_eV": 0.28, "states": [{"charge": 3, "net_spin_μB": 0, "structure_in_HSE06": "One Cu lies between the sites, with 4 O at 1.80 to 1.81 Å and 2 Hf at 2.59 Å. One Sn lies on a 7-fold site of Hf, with 7 O at 2.02 to 2.39 Å. Those two atoms are 3.76 Å apart.", "relaxation_energy_eV": {"HSE06": 1.0, "DD-r²SCAN": 1.04, "HISS": 1.13, "r²SCAN": 0.79}, "phonon_energy_meV": {"HSE06": 42, "DD-r²SCAN": 43, "HISS": 45, "r²SCAN": 39}, "Huang_Rhys_factor": {"HSE06": 20.0, "DD-r²SCAN": 21.0, "HISS": 22.0, "r²SCAN": 17.0}}, {"charge": 2, "net_spin_μB": 1, "structure_in_HSE06": "One Cu lies between the sites, with 4 O at 1.90 to 1.91 Å and 2 Hf at 2.55 Å. One Sn lies on a 7-fold site of Hf, with 7 O at 2.03 to 2.42 Å. Those two atoms are 3.72 Å apart.", "relaxation_energy_eV": {"HSE06": 1.12, "DD-r²SCAN": 1.16, "HISS": 1.24, "r²SCAN": 0.96}, "phonon_energy_meV": {"HSE06": 42, "DD-r²SCAN": 43, "HISS": 44, "r²SCAN": 40}, "Huang_Rhys_factor": {"HSE06": 23.0, "DD-r²SCAN": 24.0, "HISS": 25.0, "r²SCAN": 20.0}}], "electron_capture": {"reaction": "Sn_Hf–Cu_i(+3) + e⁻ → Sn_Hf–Cu_i(+2)", "centre": "attractive", "energy_released_eV": {"HSE06": 5.06, "DD-r²SCAN": 5.62, "HISS": 5.64, "r²SCAN": 4.24}, "barrier_rests_on_an_extended_curve_in": "r²SCAN", "barrier_on_the_curves_eV": {"HSE06": "over 2.5", "DD-r²SCAN": "over 2.5", "HISS": "over 2.5", "r²SCAN": "over 2.5"}, "Marcus's_barrier_eV": {"HSE06": "over 2.5", "DD-r²SCAN": "over 2.5", "HISS": "over 2.5", "r²SCAN": "over 2.5"}, "emitted_light_eV": {"HSE06": 3.94, "DD-r²SCAN": 4.46, "HISS": 4.4, "r²SCAN": 3.28}, "its_width_at_0_K_eV": {"HSE06": 0.59, "DD-r²SCAN": 0.6, "HISS": 0.63, "r²SCAN": 0.55}, "doubts_on_the_cross_section": "In HSE06 the capture releases over three times its relaxation energy, where one vibration gives far too little, and other routes usually take over. An attractive centre often captures much faster through its hydrogen-like states.", "direct_multiphonon_cross_section_at_300_K_cm²": {"HSE06": "under 1e-24", "DD-r²SCAN": "under 1e-24", "HISS": "under 1e-24", "r²SCAN": "under 1e-24"}, "in_HSE06": {"coupling_eV_per_u½Å": 0.0012, "coupling_taken_at": "Sn_Hf–Cu_i(+2)", "Sommerfeld_factor_at_300_K": 31.0}}, "hole_capture": {"reaction": "Sn_Hf–Cu_i(+2) + h⁺ → Sn_Hf–Cu_i(+3)", "centre": "repulsive", "energy_released_eV": {"HSE06": 0.66, "DD-r²SCAN": 0.96, "HISS": 0.94, "r²SCAN": 0.35}, "barrier_on_the_curves_eV": {"HSE06": 0.03, "DD-r²SCAN": 0.0, "HISS": 0.01, "r²SCAN": 0.08}, "Marcus's_barrier_eV": {"HSE06": 0.04, "DD-r²SCAN": 0.0, "HISS": 0.01, "r²SCAN": 0.08}, "absorbed_light_that_frees_the_carrier_eV": {"HSE06": 1.78, "DD-r²SCAN": 2.12, "HISS": 2.18, "r²SCAN": 1.3}, "doubts_on_the_cross_section": "A point charge overstates the repulsion of so heavy or weakly screened a carrier.", "direct_multiphonon_cross_section_at_300_K_cm²": {"HSE06": 3.3e-20, "DD-r²SCAN": 1e-19, "HISS": 7.6e-20, "r²SCAN": 7.6e-21}, "its_range_among_the_hybrids_in_decades": 0.5, "in_HSE06": {"coupling_eV_per_u½Å": 0.034, "coupling_taken_at": "Sn_Hf–Cu_i(+3)", "Sommerfeld_factor_at_300_K": 6.9e-06, "coefficient_at_300_K_cm³_per_s": 2.2e-13, "cross_section_cm²": {"150 K": 8.5e-22, "450 K": 1.9e-19}, "its_activation_energy_near_300_K_eV": 0.12}}, "agreement_between_methods": {"the_level_lies": {"in the gap's lower half": "HSE06, DD-r²SCAN, HISS and r²SCAN"}, "the_lower_barrier_on_the_curves_is": {"the hole's": "HSE06, DD-r²SCAN, HISS and r²SCAN"}, "the_electron's_capture_is": {"inverted": "HSE06, DD-r²SCAN, HISS and r²SCAN"}, "the_hole's_capture_is": {"not inverted": "HSE06, DD-r²SCAN, HISS and r²SCAN"}, "range_of_λ_among_the_hybrids_as_percent_of_its_mean": 11}, "atoms_in_HSE06": {"orbital_that_takes_the_carrier": "By Löwdin's projections at x = 0.5 and one k-point, which can make like atoms differ, it has 37% on Cu1 (mostly d), 14% on O3 (mostly p), 13% on O2 (mostly p), 13% on O1 (mostly p) and 13% on O4 (mostly p), and 1% on the half of the atoms that is furthest from the defect.", "bonds_and_near_distances_that_change_most_Å_from_+3_to_+2": ["O3–Sn1 2.305 → 2.186", "O3–Cu1 1.805 → 1.908", "O4–Cu1 1.810 → 1.911", "O1–Cu1 1.802 → 1.901", "O2–Cu1 1.803 → 1.898", "Hf3–O4 2.304 → 2.213"], "columns": "atom | place at x = 0, in Å from the defect's middle | move to x = 1, in Å | moments at x = 0 and 1, in μB | Bader charges likewise", "nearest_atoms": ["Sn1 | 0.39 -0.06 1.84 | -0.01 -0.02 -0.02 | 0.00 0.00 | 2.62 2.63", "Cu1 | -0.39 0.06 -1.84 | 0.01 0.00 0.01 | 0.00 0.64 | 1.24 1.09", "O1 | 0.08 -1.51 -2.60 | 0.04 -0.08 -0.03 | 0.00 0.08 | -1.21 -1.32", "O2 | -0.85 1.62 -1.06 | -0.04 0.09 0.04 | 0.00 0.09 | -1.21 -1.32", "O3 | -0.41 -0.74 -0.22 | 0.01 -0.04 0.11 | 0.00 0.09 | -1.20 -1.31", "O4 | -0.38 0.85 -3.46 | -0.01 0.03 -0.09 | 0.00 0.08 | -1.22 -1.33", "O5 | -0.71 -1.61 2.52 | -0.01 -0.01 0.04 | 0.00 0.00 | -1.34 -1.34", "O6 | -1.35 0.95 1.54 | -0.01 -0.01 0.04 | 0.00 0.00 | -1.33 -1.34", "O7 | 1.07 1.28 3.26 | -0.01 -0.01 -0.01 | 0.00 0.00 | -1.37 -1.37", "O8 | 1.86 -1.25 0.88 | 0.04 0.00 0.01 | 0.00 0.00 | -1.38 -1.39", "O9 | 1.47 1.39 0.65 | 0.00 0.00 0.00 | 0.00 0.00 | -1.38 -1.39", "O10 | 1.60 -1.22 3.54 | 0.00 -0.01 0.01 | 0.00 0.00 | -1.39 -1.39", "Hf1 | 1.57 -0.16 -3.51 | -0.05 -0.01 0.00 | 0.00 0.00 | 2.73 2.72", "Hf2 | -2.35 0.28 -0.16 | 0.04 0.01 0.00 | 0.00 0.00 | 2.73 2.72", "Hf3 | -1.19 0.21 -5.52 | 0.01 0.03 0.01 | 0.00 0.01 | 2.79 2.79"]}, "curves_in_HSE06": {"columns": "x | Q in u½Å | the cell's energy in eV above its own minimum, of Sn_Hf–Cu_i(+3) | of Sn_Hf–Cu_i(+2). Brackets mark a point that the curve leaves out, as one charge's electrons are changing their state there or before it, and a dash one that wasn't obtained.", "points": ["-1.64 | -3.19 | 2.623 | 6.573", "-1.24 | -2.40 | 1.419 | 4.574", "-0.84 | -1.62 | 0.617 | 2.986", "-0.43 | -0.82 | 0.153 | 1.747", "0.00 | 0.00 | 0.000 | 0.836", "0.25 | 0.48 | 0.049 | 0.463", "0.50 | 0.97 | 0.190 | 0.202", "0.75 | 1.45 | 0.417 | 0.050", "1.00 | 1.94 | 0.719 | 0.000", "1.42 | 2.75 | 1.361 | 0.134", "1.89 | 3.65 | (2.204) | 0.591", "2.38 | 4.60 | (3.124) | 1.392", "2.90 | 5.61 | – | 2.590"]}, "host_crystal": {"primitive_cell_Å": ["5.1136 0.0000 -0.0068", "0.0000 5.1816 0.0000", "-0.8647 0.0000 5.2237"], "supercell_matrix": [[-1, 2, -1], [1, 2, 1], [2, -1, -1]], "nearest_image_Å": 12.4, "means_over_directions_in_r²SCAN": {"optical_permittivity": 4.55, "static_permittivity": 17.6, "mean_longitudinal_optical_phonon_meV": 83}, "masses_of_one_band_and_valley_in_HSE06": {"electron": {"density_of_states": 1.6, "harmonic_mean": 1.3}, "hole": {"density_of_states": 3.1, "harmonic_mean": 2.7}}}, "notes_on_the_results": {"notes_with_values_in_HSE06_unless_they_name_another_method": ["This Sn_Hf–Cu_i(+2) lies 0.05 eV above the lowest that was found at that charge. The level between the two charges' lowest states is at 0.61 eV from the valence band's edge."]}, "run_times": ["HSE06 relaxation and search for lower electronic states in our DFT code, 3 runs (145 atoms): 31 to 33 s each on one H100.", "HSE06 in our DFT code: both charges' relaxations, the points of both curves, and the searches for lower electronic states (145 atoms): 246 s on one H100.", "HSE06 relaxation of the perfect supercell, and band edges in the primitive cell, in our DFT code (144 atoms): 19 s on one H200.", "HSE06 electron–phonon couplings with the band edges in our DFT code (145 atoms): 167 s on one H100.", "DD-r²SCAN in our DFT code: both charges' relaxations, the points of both curves, and the searches for lower electronic states (145 atoms): 419 s on one H100.", "DD-r²SCAN relaxation of the perfect supercell, and band edges in the primitive cell, in our DFT code (144 atoms): 17 s on one H200.", "HISS in our DFT code: both charges' relaxations, the points of both curves, and the searches for lower electronic states (145 atoms): 312 s on one H100.", "HISS relaxation of the perfect supercell, and band edges in the primitive cell, in our DFT code (144 atoms): 49 s on one H200.", "r²SCAN in our DFT code: both charges' relaxations, the points of both curves, and the searches for lower electronic states (145 atoms): 1,568 s on 32 vCPUs (AMD EPYC 9755).", "r²SCAN relaxation of the perfect supercell, and band edges in the primitive cell, in our DFT code (144 atoms): 20 s on 32 vCPUs (AMD EPYC)."]}